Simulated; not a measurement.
{"formula": "BaTe3", "space_group": "P-42_1m", "property": "surface energy and band edges", "of": {"face": "(1 1 0)", "termination": "half a plane of Ba, with Te at 0.56 Å beneath it as cut"}, "method": {"name": "r²SCAN+rVV10 on a slab, with HSE06 for the band edges that are marked so", "program": "dft", "known_error": "In our tests on ten faces, ionisation energies were on average 0.4 eV off in HSE06 and 0.8 in r²SCAN, and up to 1.1 and 1.7 too low (MgO), and seven faces' affinities 0.3 and 0.4 eV off on average, and up to 0.9 and 1.2; the surface energy is untested."}, "notes": ["The cut leaves half of one plane on each side, and a face that ends in a whole plane can have very different values.", "The cut breaks 24.1 Ba–Te (3.61 to 4.02 Å) bonds per nm², for the two new faces together.", "The slab is bare and stoichiometric. A learned potential (PET-OMat) chose its cut and starting positions, from which r²SCAN+rVV10 relaxed it, with its middle held. A reconstruction may have been missed.", "The values leave out spin–orbit coupling.", "The remaining notes are on the crystal's structure and ground state.", "Without spin–orbit coupling, a narrow gap in r²SCAN+rVV10 of a compound of Sb, Te, Hg or Tl can be too wide as well as too narrow."], "caution": "Some of these results are doubtful; see the notes after them.", "values": {"surface_energy_J_per_m2": 0.59, "ionisation_energy_eV": 3.42, "electron_affinity_eV": 2.32, "ionisation_energy_hse06_eV": 3.62, "electron_affinity_hse06_eV": 2.12, "gap_at_face_eV": 1.1, "tensile_surface_stress_averaged_over_directions_N_per_m": -0.1, "outer_atoms_move_out_from_slab_middle_A": {"Ba": -0.6}}, "structure": {"cell": {"a": 7.967, "c": 4.415}, "sites": [["Ba", "2a", 0, 0, 0], ["Te", "2c", 0, 0.5, 0.1175], ["Te", "4e", 0.2001, 0.7001, 0.4961]], "relaxed_in": "r²SCAN+rVV10", "starting_structure": "a calculated one from the Materials Project", "slab": {"atoms": 64, "thickness_A": 22.5, "surface_cell": {"a": 8.83, "b": 11.27, "gamma": 90.0}}}, "ground_state": {"method": "r²SCAN+rVV10", "program": "dft", "energy_above_hull_meV_per_atom": 0, "magnetic_order": "none"}, "notes_on_the_results": {"notes": ["Another cut of this face, which the learned potential puts about as low or lower, wasn't calculated to the end or failed a check."]}, "run_times": {"this_property": ["The learned potential PET-OMat, first guess at the structure, which DFT may not use (8 atoms): 10 s on 4 vCPUs (AMD EPYC).", "The learned potential PET-OMat, screening and relaxations of candidate slabs, 3 runs (at most 128 atoms): from 57 s (1 face) to 4.0 min (11 faces) on 16 vCPUs (AMD EPYC), summing to 6.1 min.", "r²SCAN+rVV10 relaxation in a fixed cell, 7 runs (cell with vacuum): from 19 s (16 atoms, 12 k-points, 6 steps) to 57 s (64 atoms, 4 k-points, 4 steps) on 16 vCPUs (AMD EPYC), summing to 5.1 min.", "r²SCAN+rVV10 single point, 5 runs: from 12 s (8 atoms, 54 k-points) to 30 s (16 atoms, 30 k-points) on 4 vCPUs (AMD EPYC), summing to 98 s.", "r²SCAN+rVV10 single point, 11 runs: from 17 s (32 atoms, 4 k-points, cell with vacuum) to 3.4 min (64 atoms, 35 k-points, cell with vacuum) on 16 vCPUs (AMD EPYC), summing to 9.0 min.", "r²SCAN+rVV10 single point with band energies, 3 runs (cell with vacuum): from 65 s (24 atoms, 15 k-points, bands at 26 k-points) to 3.4 min (64 atoms, 6 k-points, bands at 14 k-points) on 16 vCPUs (AMD EPYC), summing to 6.5 min.", "r²SCAN+rVV10 single point with band energies, 2 runs (8 atoms, bands at 1 k-point): 13 s (45 k-points) and 15 s (54 k-points) on 4 vCPUs (AMD EPYC).", "HSE06 single point with band energies (8 atoms, 54 k-points, bands at 6 k-points): 32 s on 16 vCPUs (AMD EPYC).", "HSE06 single point, 3 runs (cell with vacuum): from 32 s (16 atoms, 6 k-points) to 3.7 min (48 atoms, 4 k-points) on 16 vCPUs (AMD EPYC), summing to 5.8 min.", "Together these used 9.0 vCPU-hours.", "These runs were for 5 cuts of its faces together."]}}